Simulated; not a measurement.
{"material": "amorphous Co₆₂B₂₆Si₁₂", "nominal_atomic_percent": {"B": 26.0, "Co": 62.0, "Si": 12.0}, "how_its_cells_were_made": "The learned potential PET-OMat-S 1.0 cooled 4 melts of about 100 atoms (starting temperature 2300 to 2800 K) at 64 to 76 K/ps, with its pressure corrected to DFT's, to 45% of their starting temperature, and then to 300 K in a few ps. VASP, in r²SCAN at one k-point, with collinear spin from a ferromagnetic start, then relaxed each glass's atoms and volume at 0 K. So fast a quench leaves more disorder than a real glass has, and the composition may really crystallise or unmix.", "cell": "Number 1 of 4. One cell's values scatter about the glass's.", "atoms_in_the_cell": {"B": 26, "Co": 62, "Si": 12}, "structure": {"method": "A learned potential's quench, relaxed in r²SCAN by VASP.", "cubic_cell_side_angstrom": 9.802, "positions_angstrom": {"B": [[2.52, 9.2, 3.34], [2.19, 9.75, 6.73], [5.95, 3.41, 4.8], [3.89, 7.25, 5.18], [2.23, 0.14, 0.9], [3.48, 0.46, 7.83], [8.43, 8.88, 9.72], [2.58, 2.99, 9.3], [6.5, 5.73, 4.28], [4.21, 8.44, 2.39], [9.66, 0.11, 8.86], [5.85, 7.8, 1.63], [9.62, 2.1, 1.51], [8.09, 8.45, 6.5], [0.94, 3.18, 8.58], [1.1, 5.09, 6.55], [0.12, 7.4, 1.31], [4.21, 1.47, 4.16], [0.81, 0.91, 6.12], [5.34, 3.67, 6.48], [8.16, 5.87, 5.01], [0.4, 1.52, 4.48], [2.41, 2.03, 1.3], [0.48, 9.58, 4.51], [1.1, 6.66, 4.15], [3.85, 6.48, 6.79]], "Co": [[9.13, 6.24, 6.8], [7.99, 8.23, 1.9], [3.9, 3.43, 1.1], [8.75, 0.39, 3.11], [5.31, 2.48, 2.9], [6.03, 9.71, 2.41], [1.83, 6.97, 7.27], [7.78, 0.2, 8.0], [2.08, 9.09, 8.77], [9.14, 7.76, 4.89], [1.94, 8.29, 5.23], [1.25, 0.92, 2.59], [6.43, 1.15, 4.47], [5.4, 7.26, 3.67], [4.61, 2.95, 8.23], [2.96, 4.65, 7.45], [4.85, 5.43, 5.36], [6.77, 2.02, 6.58], [8.71, 6.1, 0.46], [2.45, 5.63, 5.21], [1.32, 3.72, 0.98], [5.44, 0.59, 8.27], [3.77, 3.28, 5.15], [8.52, 2.68, 5.09], [6.54, 9.02, 0.07], [6.19, 9.4, 6.25], [9.52, 1.72, 7.56], [2.93, 7.16, 3.35], [4.45, 1.26, 6.2], [2.36, 0.92, 4.83], [6.76, 5.99, 2.08], [7.19, 4.52, 6.1], [8.58, 0.38, 5.59], [0.26, 9.29, 0.92], [3.48, 1.24, 9.59], [3.73, 6.88, 8.79], [7.65, 4.27, 3.61], [0.2, 8.92, 7.09], [2.64, 2.75, 3.2], [5.49, 5.39, 7.62], [1.22, 3.11, 5.61], [2.23, 7.77, 1.08], [5.17, 4.67, 3.08], [7.94, 7.59, 8.28], [8.92, 3.51, 9.45], [6.63, 3.7, 1.07], [0.94, 1.55, 9.76], [0.08, 5.08, 4.69], [4.31, 6.43, 1.48], [0.22, 3.06, 3.25], [4.27, 8.82, 0.41], [3.81, 8.56, 6.79], [2.28, 2.02, 7.48], [8.13, 1.13, 0.62], [3.7, 0.69, 2.27], [4.31, 9.22, 4.43], [0.96, 5.85, 2.22], [0.75, 8.26, 3.0], [6.31, 6.62, 9.76], [0.7, 5.17, 8.58], [6.84, 7.01, 5.88], [6.96, 2.49, 8.77]], "Si": [[8.94, 4.31, 1.74], [9.2, 3.87, 7.0], [4.85, 4.91, 9.62], [5.66, 7.92, 7.96], [7.65, 5.22, 8.38], [7.14, 8.73, 4.24], [5.58, 1.48, 0.7], [2.38, 5.57, 0.31], [8.77, 6.45, 3.04], [2.92, 4.91, 2.88], [7.56, 2.2, 2.64], [0.37, 7.48, 8.98]]}}, "density": {"method": "The volume that VASP's r²SCAN gave after the learned potential's quench.", "known_error": "Against 31 measured amorphous metals it was 3% high on average, and its root-mean-square error in a change was 9%.", "g_per_cm3": 7.53}}